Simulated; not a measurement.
{"material": "amorphous SiO₂/largely crystalline HfO₂ with an oxide layer of Nd, at 3.6×10¹⁴ cations/cm²", "family": "thinner and thicker dipole layers between amorphous silica and largely crystalline hafnia", "design": {"dopant": "Nd", "codopant": null, "share": 50, "cations": 4}, "added_cations_1e14_per_cm2": {"Nd": 3.63}, "method": "Learned potentials made this structure. NEP89 quenched the two films, and PET-MAD relaxed them, and then, with every mass set to 25 u, melted the middle of the stack at 5000 K, held it at 3200 K for 4.5 ps, cooled it to 1400 K in 9 ps and then to 100 K, and relaxed it. r²SCAN in our DFT code at 500 eV (PAW, Γ point, dipole correction) then relaxed it for up to 12 steps, towards 0.12 eV/Å. Atoms tagged 0 stayed where the potentials put them, and those tagged 2 moved as one body. The undoped stacks' and crystalline oxides' values were calculated beforehand in our DFT code, with the same PAW files. A threshold shift is the vacuum step of a blank, which is the same stack with a layer of HfO₂, less this stack's. The learned potential is poor for open 4f shells, so it melted La in place of Nd, and only the DFT relaxation tells the two apart. There Nd is trivalent, with its 4f electrons held in the core, so their levels are left out of the gap. The blank's layer has as many cations as this one. What HSE06 adds to the blank is taken from a blank with eight. No cell was tested for whether bonds still join the silica to the hafnia.", "check_against_measurements": "At this dose the method failed its check. With La, Al and Y, mean shifts from the blank were 0.165 V off, where predicting no shift gives 0.166, though the three came out in the measured order. From the stack with no layer, which wasn't the check's zero, they were 0.05 V off. The measured values were interpolated or scaled from other doses, and the other elements and quantities are unchecked at this one. No measured shift was compared for Nd.", "limits": "There is no silicon channel, gate metal or fixed charge, and the layer was put at the interface by hand. The potentials have no explicit long-range electrostatics. PET-MAD's energies favour large dipoles more than r²SCAN's do, so it probably exaggerates differences between layers. The slab's free faces can set its gap. The melt's height is fixed by an assumed volume for each oxide, which the added thickness mostly repeats.", "note": "This is one small glass. Its step scatters from glass to glass by 0.6 to 1.2 V, depending on the layer, so only the mean of many is a prediction. A state's shares are as our DFT code divides it among the atoms, and another division would give other shares.", "caution": "Some of these results are doubtful; see the notes after them.", "zero_of_the_shifts": "The blank only adds HfO₂ to HfO₂, which should shift nothing, yet its vacuum step lies 0.21 ± 0.05 V from that of the stack with no layer, for an unknown cause. So the zero of these shifts is unsure by about that much, and those from the blank were mostly more negative than the measured ones.", "threshold_shift_of_all_cells_V": {"mean": -0.3, "standard_error": 0.073, "cells": 127, "mean_from_the_stack_with_no_layer": -0.086}, "r2SCAN": {"vacuum_step_hafnia_less_silica_eV": -0.521, "slab_gap_eV": 4.119, "highest_filled_state_shares": {"O": 0.94, "Si": 0.0, "Hf": 0.05, "Nd": 0.01}, "lowest_empty_state_shares": {"O": 0.41, "Si": 0.01, "Hf": 0.56, "Nd": 0.02}, "threshold_shift_V": -0.539, "largest_force_left_eV_per_angstrom": 0.092, "dopants": {"Nd": {"effective_coordination_number": 5.36, "oxygen_bond_angstrom": 2.385, "share_of_its_oxygens_on_Si": 0.48, "share_of_its_oxygens_on_Hf": 0.67}}, "Si_O_Si_bridges": 44, "oxygens_on_one_Si": 8, "O_O_bonds": 0}, "structure_from_the_learned_potentials": {"cell_angstrom": [10.5, 10.5, 28.0], "elements": "O O Si O O O O Si Si O O Si O O O Si O O Si Si Si O O Si O O O Si O O Si Si O O O O O Si Si O O O Si Si O O Si O O Si O O O O O O O O O Si O Si Si O O O O Si Si O O Si Hf O O O Hf Hf O O O Hf O Hf O Hf Hf O O Hf Hf O O O O Hf O O O O Hf Hf O Hf Hf O O O O O O O O O Hf Hf Hf Hf O O O O O Hf O O Hf O O O O Hf O O O Hf Hf O O O Hf O O O O O Nd Nd Nd O O O O Nd", "tags": "1000101110101100011011011111001100111011010100010001010111100101000010001122121211112122222221222112121221121122111212221221111111121222112212211111111111", "positions_angstrom": [[8.94, 2.574, 11.124], [0.514, 7.755, 8.108], [7.578, 5.099, 6.146], [5.448, 2.96, 7.501], [7.415, 0.677, 10.558], [6.96, 9.418, 5.929], [7.942, 6.708, 11.672], [8.87, 2.746, 12.804], [3.322, 0.168, 9.634], [1.35, 4.02, 5.562], [0.942, 9.488, 12.839], [0.034, 3.964, 6.546], [2.504, 0.522, 10.935], [5.436, 8.095, 14.624], [3.249, 5.728, 5.792], [6.077, 6.374, 8.4], [7.47, 6.648, 5.573], [9.612, 6.146, 9.584], [8.946, 1.149, 10.291], [3.808, 7.034, 6.556], [3.885, 3.993, 11.569], [8.03, 1.451, 13.525], [5.039, 7.69, 5.728], [7.624, 10.379, 13.741], [0.012, 5.855, 12.035], [7.062, 8.761, 10.184], [3.626, 2.841, 12.742], [6.636, 7.432, 10.98], [6.71, 7.757, 7.833], [0.316, 5.029, 7.738], [6.404, 10.191, 9.733], [2.158, 8.506, 13.413], [4.504, 6.445, 7.93], [2.979, 3.756, 7.633], [2.931, 10.463, 17.094], [1.823, 8.456, 14.953], [8.163, 4.075, 13.408], [4.164, 3.02, 8.458], [9.45, 6.68, 11.083], [8.751, 9.434, 13.043], [4.05, 3.232, 5.31], [1.68, 6.282, 9.92], [5.555, 2.891, 5.894], [10.018, 9.454, 12.054], [9.461, 0.794, 8.74], [3.743, 1.508, 8.866], [9.966, 0.881, 7.211], [4.817, 10.017, 10.022], [0.534, 10.145, 6.898], [2.902, 4.169, 6.042], [2.411, 9.718, 8.638], [6.092, 6.299, 9.982], [6.595, 4.036, 5.382], [7.503, 10.0, 15.314], [0.008, 2.388, 6.934], [6.141, 10.145, 13.077], [5.563, 7.758, 12.126], [4.908, 5.021, 12.196], [2.193, 7.167, 12.483], [0.559, 6.25, 8.749], [9.084, 4.483, 5.981], [5.144, 8.871, 13.26], [1.488, 8.949, 7.552], [4.268, 3.682, 9.984], [8.576, 0.774, 6.401], [6.12, 1.372, 5.719], [6.996, 5.216, 7.682], [7.029, 0.372, 6.655], [1.603, 5.993, 11.538], [2.605, 8.134, 6.666], [6.599, 0.377, 8.28], [6.583, 7.89, 6.209], [1.746, 8.788, 16.95], [0.5, 8.781, 18.537], [6.719, 5.394, 22.682], [1.8, 0.146, 20.876], [3.38, 3.588, 14.849], [2.911, 8.893, 21.158], [0.394, 5.357, 18.74], [9.577, 3.644, 20.678], [8.433, 5.272, 19.107], [1.802, 5.374, 17.22], [10.376, 2.761, 13.364], [9.791, 3.583, 18.485], [4.277, 1.896, 22.647], [4.451, 7.15, 18.462], [0.325, 0.143, 22.264], [4.33, 0.147, 20.682], [9.526, 1.896, 22.638], [2.914, 1.896, 21.167], [8.161, 5.393, 21.154], [9.524, 5.399, 22.634], [6.721, 8.889, 22.683], [5.368, 3.654, 15.025], [1.468, 1.894, 22.69], [5.576, 0.14, 22.267], [4.328, 3.643, 20.683], [0.379, 0.245, 16.848], [5.698, 6.408, 16.591], [7.046, 3.641, 20.876], [4.419, 10.476, 18.467], [5.574, 7.141, 22.261], [3.224, 3.634, 16.969], [5.575, 3.642, 22.268], [8.163, 1.893, 21.16], [0.344, 6.841, 16.709], [2.327, 1.94, 15.108], [1.797, 3.644, 20.877], [5.572, 8.742, 17.8], [8.548, 9.05, 19.046], [9.575, 7.143, 20.671], [7.047, 0.142, 20.873], [3.088, 5.338, 18.947], [3.364, 1.874, 18.923], [1.796, 1.77, 17.193], [0.322, 3.644, 22.266], [6.825, 8.114, 16.158], [2.911, 5.396, 21.161], [1.467, 5.396, 22.684], [9.579, 0.148, 20.676], [8.097, 7.134, 17.394], [4.325, 7.141, 20.677], [6.72, 1.89, 22.687], [4.412, 3.738, 18.626], [8.51, 1.803, 18.724], [6.126, 3.479, 17.726], [9.783, 0.147, 18.61], [5.596, 5.53, 19.03], [2.331, 4.586, 11.66], [5.665, 0.907, 17.35], [0.564, 1.897, 18.835], [0.322, 7.143, 22.258], [8.536, 4.098, 16.723], [1.794, 7.144, 20.866], [4.277, 8.892, 22.633], [8.161, 8.892, 21.153], [7.054, 5.296, 17.638], [2.046, 5.056, 15.089], [7.045, 7.143, 20.865], [1.469, 8.89, 22.683], [9.736, 7.162, 18.54], [9.526, 8.894, 22.628], [4.276, 5.396, 22.638], [3.259, 8.8, 19.066], [10.026, 0.331, 11.224], [9.997, 8.202, 11.075], [1.716, 1.438, 12.794], [6.993, 2.09, 16.165], [9.84, 5.216, 14.921], [3.575, 9.288, 13.129], [7.986, 6.733, 14.886], [2.948, 7.132, 17.104], [0.614, 3.569, 16.886], [6.246, 5.548, 13.912]]}, "structure_after_r2SCAN": {"cell_angstrom": [10.5, 10.5, 28.0], "elements": "O O Si O O O O Si Si O O Si O O O Si O O Si Si Si O O Si O O O Si O O Si Si O O O O O Si Si O O O Si Si O O Si O O Si O O O O O O O O O Si O Si Si O O O O Si Si O O Si Hf O O O Hf Hf O O O Hf O Hf O Hf Hf O O Hf Hf O O O O Hf O O O O Hf Hf O Hf Hf O O O O O O O O O Hf Hf Hf Hf O O O O O Hf O O Hf O O O O Hf O O O Hf Hf O O O Hf O O O O O Nd Nd Nd O O O O Nd", "tags": "1000101110101100011011011111001100111011010100010001010111100101000010001122121211112122222221222112121221121122111212221221111111121222112212211111111111", "positions_angstrom": [[9.14, 2.508, 11.068], [0.514, 7.755, 8.108], [7.578, 5.099, 6.146], [5.448, 2.96, 7.501], [7.507, 0.642, 10.565], [6.96, 9.418, 5.929], [8.083, 6.681, 11.655], [9.148, 2.66, 12.72], [3.376, 0.131, 9.623], [1.35, 4.02, 5.562], [1.177, 9.42, 12.843], [0.034, 3.964, 6.546], [2.578, 0.388, 10.944], [5.872, 7.992, 14.604], [3.249, 5.728, 5.792], [6.077, 6.374, 8.4], [7.47, 6.648, 5.573], [9.66, 6.087, 9.613], [9.053, 1.072, 10.296], [3.808, 7.034, 6.556], [4.051, 3.929, 11.512], [8.353, 1.338, 13.439], [5.039, 7.69, 5.728], [7.918, 10.259, 13.623], [0.209, 5.776, 12.018], [7.162, 8.739, 10.156], [3.844, 2.61, 12.467], [6.774, 7.402, 10.957], [6.71, 7.757, 7.833], [0.316, 5.029, 7.738], [6.476, 10.17, 9.734], [2.434, 8.404, 13.316], [4.504, 6.445, 7.93], [2.979, 3.756, 7.633], [3.808, 10.192, 16.756], [2.171, 8.138, 14.839], [8.494, 4.016, 13.252], [4.164, 3.02, 8.458], [9.604, 6.619, 11.118], [8.967, 9.29, 12.874], [4.05, 3.232, 5.31], [1.758, 6.216, 9.831], [5.555, 2.891, 5.894], [10.291, 9.371, 11.975], [9.461, 0.794, 8.74], [3.743, 1.508, 8.866], [9.966, 0.881, 7.211], [4.884, 9.987, 9.979], [0.534, 10.145, 6.898], [2.902, 4.169, 6.042], [2.411, 9.718, 8.638], [6.165, 6.28, 9.98], [6.595, 4.036, 5.382], [7.998, 9.863, 15.189], [0.008, 2.388, 6.934], [6.397, 10.07, 13.063], [5.715, 7.683, 12.111], [5.028, 4.836, 12.372], [2.426, 7.147, 12.287], [0.559, 6.25, 8.749], [9.084, 4.483, 5.981], [5.421, 8.776, 13.294], [1.488, 8.949, 7.552], [4.421, 3.734, 9.918], [8.576, 0.774, 6.401], [6.12, 1.372, 5.719], [6.996, 5.216, 7.682], [7.029, 0.372, 6.655], [1.786, 5.935, 11.441], [2.605, 8.134, 6.666], [6.599, 0.377, 8.28], [6.583, 7.89, 6.209], [2.582, 8.581, 16.765], [1.229, 8.357, 18.182], [7.495, 5.026, 22.363], [2.576, -0.222, 20.557], [4.073, 3.279, 14.522], [3.687, 8.525, 20.839], [1.174, 4.972, 18.491], [10.353, 3.277, 20.359], [9.192, 4.906, 18.779], [2.484, 5.005, 16.887], [10.655, 2.667, 13.301], [10.554, 3.227, 18.181], [5.052, 1.528, 22.328], [5.124, 6.776, 18.138], [1.1, -0.225, 21.944], [5.106, -0.221, 20.363], [10.301, 1.528, 22.319], [3.69, 1.528, 20.848], [8.937, 5.026, 20.836], [10.3, 5.031, 22.315], [7.496, 8.521, 22.364], [6.047, 3.348, 14.77], [2.244, 1.526, 22.371], [6.351, -0.227, 21.948], [5.103, 3.275, 20.364], [1.233, -0.11, 16.602], [6.37, 6.089, 16.282], [7.822, 3.274, 20.556], [5.228, 10.127, 18.202], [6.35, 6.773, 21.942], [3.933, 3.288, 16.668], [6.351, 3.274, 21.949], [8.938, 1.525, 20.841], [0.842, 6.21, 16.376], [3.016, 1.613, 14.859], [2.573, 3.276, 20.558], [6.289, 8.389, 17.603], [9.316, 8.712, 18.732], [10.35, 6.775, 20.352], [7.823, -0.225, 20.554], [3.838, 4.991, 18.626], [4.085, 1.543, 18.638], [2.59, 1.468, 16.96], [1.098, 3.276, 21.947], [7.501, 7.865, 15.917], [3.687, 5.028, 20.842], [2.242, 5.029, 22.365], [10.354, -0.22, 20.357], [8.748, 6.834, 17.153], [5.101, 6.774, 20.358], [7.495, 1.522, 22.368], [5.132, 3.392, 18.317], [9.278, 1.442, 18.246], [6.838, 3.204, 17.43], [10.545, -0.21, 18.294], [6.329, 5.212, 18.737], [2.511, 4.534, 11.585], [6.512, 0.644, 17.297], [1.316, 1.542, 18.584], [1.098, 6.776, 21.939], [9.222, 3.788, 16.38], [2.57, 6.776, 20.547], [5.053, 8.524, 22.314], [8.937, 8.525, 20.834], [7.764, 5.001, 17.359], [2.696, 4.689, 14.787], [7.821, 6.775, 20.546], [2.244, 8.523, 22.364], [10.446, 6.761, 18.21], [10.302, 8.527, 22.309], [5.051, 5.029, 22.319], [3.929, 8.45, 18.712], [10.194, 0.242, 11.148], [10.274, 8.092, 11.033], [1.966, 1.305, 12.842], [7.788, 1.83, 16.001], [10.397, 4.947, 14.664], [3.853, 9.208, 13.151], [8.519, 6.603, 14.621], [3.597, 6.768, 16.775], [1.33, 3.166, 16.602], [6.69, 5.386, 13.842]]}, "notes_on_the_results": {"known_limit": "Where our DFT code holds a lanthanide's 4f shell in the core, it uses pslibrary's PAW files with an added f projector. That projector was set by agreement with VASP, so a repeat in VASP isn't wholly independent. "}, "run_times": ["melt and quench of 2 cells with the learned potential PET-MAD, 64 runs (154 atoms): 2,499 to 5,071 s each on 4 vCPUs (AMD EPYC, Intel Xeon).", "r²SCAN relaxation in our DFT code, 127 runs (154 atoms): 107 to 627 s each on 16 vCPUs (AMD EPYC, Intel Xeon).", "HSE06 single point in our DFT code, 4 runs (154 atoms): 523 to 857 s each on 16 vCPUs (AMD EPYC, Intel Xeon)."]}